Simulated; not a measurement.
{"formula": "KZn(BH4)3", "space_group": "R3", "property": "electric field gradients and quadrupole couplings", "method": {"name": "r²SCAN", "program": "dft", "known_error": "In our tests on 74 crystals, 83 quadrupole couplings of various elements lay typically 10% from the measured ones, and within 25% four times in five, though small ones can be far off."}, "notes": ["The gradients are for atoms at rest. Vzz is the tensor's principal value of largest size. A coupling is the size of eQVzz/h, for the isotope's tabulated quadrupole moment Q (Stone, IAEA, INDC(NDS)-0833, 2021). A site's number counts its element's sites in the structure's order.", "Our tests had no ²H.", "The remaining notes are on the crystal's structure and ground state.", "The gap in r²SCAN is typically 20 to 30% too narrow, by our tests."], "caution": "The crystal's structure or ground state is in some doubt; see the notes after the results.", "structure": {"cell": {"a": 7.549, "c": 11.835}, "sites": [["K", "3a", 0, 0, -0.0112], ["Zn", "3a", 0, 0, 0.4935], ["B", "9b", 0.0306, 0.3882, 0.1545], ["H", "9b", 0.047, 0.2242, 0.576], ["H", "9b", 0.1171, 0.4401, 0.8441], ["H", "9b", 0.1519, 0.4469, 0.0731], ["H", "9b", 0.1882, 0.4432, 0.4609]], "relaxed_in": "r²SCAN", "starting_structure": "a measured one from the Crystallography Open Database"}, "values": {"sites": {"K": {"Vzz_1e21_V_per_m2": -1.45, "asymmetry": 0.0, "isotope": "39K", "quadrupole_coupling_size_MHz": 2.12, "highest_NQR_line_MHz": 1.06}, "Zn": {"Vzz_1e21_V_per_m2": 7.79, "asymmetry": 0.0, "isotope": "67Zn", "quadrupole_coupling_size_MHz": 23.0, "highest_NQR_line_MHz": 6.9}, "B": {"Vzz_1e21_V_per_m2": -1.03, "asymmetry": 0.17, "Vzz_axis": "at 28° to the line to its nearest atom, an H", "isotope": "11B", "quadrupole_coupling_size_MHz": 1.01, "highest_NQR_line_MHz": 0.506}, "H1": {"Vzz_1e21_V_per_m2": 1.45, "asymmetry": 0.42, "isotope": "2H", "quadrupole_coupling_size_MHz": 0.1, "highest_NQR_line_MHz": 0.085}, "H2": {"Vzz_1e21_V_per_m2": 1.93, "asymmetry": 0.03, "isotope": "2H", "quadrupole_coupling_size_MHz": 0.133, "highest_NQR_line_MHz": 0.101}, "H3": {"Vzz_1e21_V_per_m2": 1.5, "asymmetry": 0.37, "isotope": "2H", "quadrupole_coupling_size_MHz": 0.104, "highest_NQR_line_MHz": 0.088}, "H4": {"Vzz_1e21_V_per_m2": 1.93, "asymmetry": 0.04, "isotope": "2H", "quadrupole_coupling_size_MHz": 0.133, "highest_NQR_line_MHz": 0.101}}}, "ground_state": {"method": "r²SCAN", "program": "dft", "energy_above_hull_meV_per_atom": 16, "magnetic_order": "none"}, "notes_on_the_results": {"notes": ["By Löwdin's projections, B's p orbital along the axis of Vzz holds 1.04 electrons, and the two across it 0.92 each on average. These counts move charge from anions to cations, so they compare only between sites with like neighbours, and to about 0.03 electron. In our tests an imbalance of under 0.2 electron followed the gradient poorly.", "The remaining notes are on the crystal's structure and ground state.", "Its volume ends 6% larger and its cell's c ends 8% longer than in the measured structure from which it began, which is beyond the usual error."]}, "run_times": {"this_property": ["r²SCAN single point with electric field gradients (17 atoms, 200 k-points): 11 s on 4 vCPUs (AMD EPYC).", "r²SCAN single point (17 atoms, 200 k-points): 13 s on 4 vCPUs (AMD EPYC).", "Together these used 96 vCPU-seconds."]}}